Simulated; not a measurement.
{"formula": "LaMg2ZnP3", "space_group": "P6_3/mmc", "property": "surface energy and band edges", "of": {"face": "(0 0 0 1)", "termination": "half a plane of ZnP, with Mg at 2.52 Å beneath it as cut"}, "method": {"name": "r²SCAN on a slab, with HSE06 for the band edges that are marked so", "program": "dft", "known_error": "In our tests on ten faces, ionisation energies were on average 0.4 eV off in HSE06 and 0.8 in r²SCAN, and up to 1.1 and 1.7 too low (MgO), and seven faces' affinities 0.3 and 0.4 eV off on average, and up to 0.9 and 1.2; the surface energy is untested."}, "notes": ["The cut leaves half of one plane on each side, and a face that ends in a whole plane can have very different values.", "The cut breaks 6.8 Mg–P (2.53 Å) and 6.8 Zn–P (2.38 Å) bonds per nm², for the two new faces together.", "The slab is bare and stoichiometric. A learned potential (PET-OMat) chose its cut and starting positions, from which r²SCAN relaxed it, with its middle held. A reconstruction may have been missed."], "caution": "Some of these results are doubtful; see the notes after them.", "values": {"surface_energy_J_per_m2": 1.09, "ionisation_energy_eV": 4.29, "electron_affinity_eV": 3.49, "ionisation_energy_hse06_eV": 4.42, "electron_affinity_hse06_eV": 3.32, "gap_at_face_eV": 0.8, "tensile_surface_stress_averaged_over_directions_N_per_m": 0.2, "outer_atoms_move_out_from_slab_middle_A": {"Zn": 0.19, "P": -0.56}}, "structure": {"cell": {"a": 4.13, "c": 21.55}, "sites": [["La", "2a", 0, 0, 0], ["Mg", "4f", "1/3", "2/3", 0.6328], ["Zn", "2c", "1/3", "2/3", 0.25], ["P", "2d", "1/3", "2/3", 0.75], ["P", "4f", "1/3", "2/3", 0.0834]], "relaxed_in": "r²SCAN", "starting_structure": "a calculated one, made by putting other elements into a structure from the Materials Project or the Crystallography Open Database and relaxing it with the learned potential PET-OMat", "slab": {"atoms": 56, "thickness_A": 43.1, "surface_cell": {"a": 4.13, "b": 7.15, "gamma": 90.0}}}, "ground_state": {"method": "r²SCAN", "program": "dft", "energy_above_hull_meV_per_atom": 0, "magnetic_order": "none"}, "notes_on_the_results": {"notes": ["Relaxing moves P atoms by up to 1.8 Å, so the values are of a face that has rearranged, and may no longer end as it was cut.", "Another cut of this face, which the learned potential puts about as low or lower, wasn't calculated to the end or failed a check.", "The remaining notes are on the crystal's structure and ground state.", "At its size, the gap in r²SCAN is typically 20 to 40% too narrow, by our tests, and can be under half the real one."]}, "run_times": {"this_property": ["The learned potential PET-OMat, first guess at the structure, which DFT may not use (14 atoms): 9 s on 4 vCPUs (Intel Xeon).", "The learned potential PET-OMat, screening and relaxations of candidate slabs, 4 runs (at most 128 atoms): from 35 s (1 face) to 5.5 min (14 faces) on 16 vCPUs (AMD EPYC), summing to 8.9 min.", "r²SCAN relaxation in a fixed cell, 6 runs (cell with vacuum): from 36 s (42 atoms, 12 k-points, 8 steps) to 80 s (70 atoms, 6 k-points, 6 steps) on 16 vCPUs (Intel Xeon), summing to 5.6 min.", "r²SCAN single point, 16 runs: from 13 s (14 atoms, 784 k-points) to 7.5 min (70 atoms, 42 k-points, cell with vacuum) on 16 vCPUs, summing to 23 min.", "r²SCAN single point, 6 runs: from 11 s (14 atoms, 98 k-points) to 42 s (14 atoms, 140 k-points) on 4 vCPUs (Intel Xeon), summing to 3.1 min.", "r²SCAN single point with band energies, 3 runs (cell with vacuum): from 99 s to 2.5 min (both of those: 70 atoms, 14 k-points, bands at 15 k-points) on 16 vCPUs (Intel Xeon), summing to 6.3 min.", "r²SCAN single point with band energies (14 atoms, 98 k-points, bands at 1 k-point): 11 s on 4 vCPUs (Intel Xeon).", "HSE06 single point with band energies (14 atoms, 98 k-points, bands at 2 k-points): 49 s on 16 vCPUs (Intel Xeon).", "HSE06 single point, 3 runs (cell with vacuum): from 95 s (28 atoms, 12 k-points) to 2.4 min (42 atoms, 4 k-points) on 16 vCPUs (Intel Xeon), summing to 6.0 min.", "Together these used 14 vCPU-hours.", "These runs were for 6 cuts of its faces together."]}}